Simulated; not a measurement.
{"formula": "ZrTi2Al4", "space_group": "I4/mmm", "property": "plasma frequency and Fermi velocity", "method": {"name": "r²SCAN", "program": "The DFT code and BoltzTraP2 26.3.1", "known_error": "In our tests on 28 metals, its plasma frequencies missed the measured ones by 13% in the median and were mostly too high, most of all in the magnets Fe and FeSn, at 1.7 and 2.6 times the measured."}, "notes": ["BoltzTraP2 interpolated the bands from 693 irreducible k-points. The sums over the Fermi surface are at 300 K, without spin–orbit coupling, averaged over magnetic domains. The plasma frequency is Drude's, unscreened. All electrons are taken to have one mean free path λ, which isn't calculated. Correlations that make electrons heavier are left out.", "These are the figures of the magnetic order that is given, and can change much with that order."], "caution": "The crystal's structure or ground state is in some doubt; see the notes after the results.", "values": {"plasma_frequency_eV": 3.13, "rms_fermi_velocity_1e5_m_per_s": 3.54, "resistivity_times_mean_free_path_1e-16_ohm_m2": 18.8, "lowest_plasma_frequency_eV": 3.07, "highest_plasma_frequency_eV": 3.24, "resistivity_times_mean_free_path_along_best_axis_1e-16_ohm_m2": 18.1, "resistivity_times_mean_free_path_along_worst_axis_1e-16_ohm_m2": 20.4}, "structure": {"cell": {"a": 6.691, "c": 5.37}, "sites": [["Zr", "2a", 0, 0, 0], ["Ti", "4d", 0, 0.5, 0.25], ["Al", "8h", 0.3049, 0.3049, 0]], "relaxed_in": "r²SCAN", "starting_structure": "a calculated one from the Alexandria database"}, "ground_state": {"method": "r²SCAN", "program": "dft", "energy_above_hull_meV_per_atom": 31, "magnetic_order": "antiferromagnetic", "kind_of_order_is_decided_in_this_method": false}, "notes_on_the_results": {"notes": ["The plasma frequency is 3.07 eV in the ab plane and 3.24 along c, with a root mean square of 3.13. On their own k-mesh, these sums have 0.51 states per eV and atom at the Fermi level.", "The resistivity times λ is 18.1 × 10⁻¹⁶ Ω m² in the ab plane and 20.4 along c, with a harmonic mean of 18.8.", "The remaining notes are on the crystal's structure and ground state.", "The magnetic order is undecided, since the lowest states are too close to rank with confidence. DFT often gives a metal weak moments that the real one lacks, so this one's may not be real.", "In its magnetic order, a distortion strains the crystal by up to 0.5% and shifts atoms by up to 0.02 Å, which is averaged out in the structure that is given."]}, "run_times": {"this_property": ["r²SCAN single point with band energies, 5 runs (14 atoms, 384 k-points, spin-polarised): from 25 s (bands at 95 k-points) to 52 s (bands at 693 k-points) on 16 vCPUs (AMD EPYC), summing to 3.0 min.", "BoltzTraP2, band interpolation and Boltzmann transport, 3 runs (14 atoms): from 4 s (18 bands, 95 irreducible k-points) to 7 s (20 bands, 693 irreducible k-points) on 4 vCPUs, summing to 15 s.", "Together these used 50 vCPU-minutes."]}}